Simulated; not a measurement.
{"title": "A matched pair for the selective deposition of SiO₂: SiH₂(NEt₂)₂, with aniline as the inhibitor, on W(110) and on SiO₂", "precursor": "SiH₂(NEt₂)₂ [bis(diethylamino)silane]", "inhibitor": "aniline", "co-reactant": "H₂O [water]", "series": ["Selective deposition: SiH₂(NEt₂)₂ [bis(diethylamino)silane], after aniline, on two surfaces. The first is each member in turn, and the second is amorphous SiO₂ with 4.1 OH per nm²", "Selective deposition: each precursor, after aniline, on two surfaces. The first is bare W(110), and the second is amorphous SiO₂ with 4.1 OH per nm²"], "method": "Plane-wave PAW DFT, on periodic slabs. Learned potentials quenched any glass and proposed the poses and paths, and r²SCAN+rVV10 refined the lowest, so it gives the structures, bond lengths and charges. The other functionals' energies are single points on those structures, with hybrids only where the slab has a gap. A lower pose or path may exist, and only a few sorts of first reaction were searched. On a layer those were up to three sorts at what is left of the surface, and one attack on the inhibitor.", "known_errors": "Such calculations failed our test of whether they predict a measured selectivity. A kinetic rule, which we fixed beforehand, turned their energies into a call of growth on one surface, on the other, or with no selectivity. It was right for 22 of 50 published cases (44%), where always saying “no selectivity” is right for 25. Of the 25 selective cases it got 6 and had 3 backwards, and it called 9 of the other 25 selective. Where all the functionals agreed it was right for 19 of 38. On 24 further cases it got 11, as does that same guess. This tests the slabs, the energies and that rule together, and says nothing of any one energy's accuracy. The simpler comparisons of rates that are given here weren't tested themselves, and neither they nor the methods' agreement should be read as a forecast of whether or where a film grows. Each surface is one small, ideal patch, which is taken to stay as it is. A rate is that of the most reactive site that was found, however scarce, so a face with few such sites can seem as reactive as one with many. Steps, grain boundaries, dirt, later reactions, the precursor's decomposition in the gas and the growth of nuclei are left out, so a ratio of first steps' rates isn't a film's selectivity. This method's transition states missed our check against measurements: r²SCAN+rVV10 put 18 of 19, mostly of small molecules on silicon and metals, lower against the gas than experiments do, and was off by 0.38 eV on average (76% of their mean size, or 3.7 decades in a rate at 250 °C), and rev-vdW-DF2 by 0.30 eV (59%). A second check judged r²SCAN+rVV10's mean errors by pass marks that we fixed beforehand. Its measurements are mostly of small molecules, and its desorptions mostly of weakly bound ones, near 200 K. The 55 free-energy barriers to desorption from metals were 22% off, mostly too high, which passes, but is no better than guessing one value for all (rev-vdW-DF2 was 30% off, mostly too low, and misses). Without Au and Ag r²SCAN+rVV10's error is 32%, which would miss. The 31 on bare oxides and graphite were 18% off, which passes (rev-vdW-DF2 was 29% off, and misses). The 20 prefactors of desorption were 1.5 decades off, mostly too high, which only just passes, but is no better than guessing one value for all. The 16 free-energy barriers to a first reaction on metals were 26% off, mostly too low, which misses (rev-vdW-DF2 was 26% off, mostly too low, and misses). The 14 free-energy barriers to a layer's decomposition on metals were 51% off, mostly too high, which misses, and is no better than guessing one value for all (rev-vdW-DF2 was 50% off, and misses). The worst was four times too high, in a perfect layer that left its fragments no free site, and 3 more layers gave no value. The 10 chances that a precursor reacts at a collision were 4.2 decades off, too high in 8, which misses, and is no better than guessing one value for all (rev-vdW-DF2 was 4.0 decades off, too high in 8, and misses). About half of those references are our estimates from the dose that saturates a face, whereas the calculation is for its best site. The 12 chances that H₂ or CH₄ reacts at a collision with a metal were 1.6 decades off, too high in 12, which passes (rev-vdW-DF2 was 1.0 decades off, too high in 10, and passes). The 43 full layers' densities were 27% off, which misses. On metals the outcome was right for 42 of 43 molecules that react on heating, and 18 of 27 that leave whole, which misses. Another 5 of its slowest cases hadn't ended. No rate was checked for a precursor of Mo, Ru or Hf, on a native oxide, or for any precursor on a layer. The SiO₂ slab isn't in its lowest form. The values here count from the slab as it was prepared, unless they say otherwise.", "definitions": "Energies are electronic ones, in eV, with no zero-point term. A binding energy, a top and a reaction energy count from the surface and the molecule apart, and are negative where they lie lower. A reaction's top is its highest saddle, or what stands in for one, and its products may lie higher still. Its barrier is that top above the whole molecule's bound state, as it's given. No barrier was searched between that state and the gas or a path's start, so the desorption barrier is taken as the binding's size. A reaction's values are those of the site where its path was followed, and its product may lie lower at another. A table of the fastest reaction's rates takes each method's own fastest at each temperature. But on a layer each reaction's way in from the gas was followed too, and gives the top where it's the harder step. A layer's loss counts from the intact layer, with any co-reactant apart. It's that of one of the better-held molecules, so a weaker one may go sooner, and the last ones later. A method that has no value for it is given r²SCAN+rVV10's in the fates. Those and the uptakes are a freshly dosed layer's, before any co-reactant. A star marks what is bound to the surface, and ·H a molecule or ligand that has taken up a hydrogen.", "rates": {"about": "Rates are by transition-state theory, from each named method's energies on r²SCAN+rVV10's structures, with a value for each temperature. The spread is the range of the methods' logarithms. rev-vdW-DF2 and optB88-vdW are close kin, so their agreement shows little. Gases are ideal, with their translation, rigid rotation, symmetry number and spin. Calculated vibrations are r²SCAN+rVV10's harmonic ones, of the whole molecule and of the surface's light atoms that it engages. A small imaginary one counts as real, and any under 50 cm⁻¹ is raised to that. Estimated vibrations come from a rule of ours, which turns a gas's rigid motions into soft vibrations and is fitted to calculated ones, so their prefactors are only typical ones. On 919 calculated states, most of them outside that fit, it misses the free energy's thermal part by 12% on average (about 13-fold in a rate at 280 °C), and by far more with bulky ligands, so it's shifted to match a like calculated state where there is one. For a bulky precursor that is bonded or reacting on an insulator's layer, that shift instead comes from fits of ours to how tightly its structure is held, made on about 4,000 calculated states. With each face left out in turn, they miss those states' thermal part by 5% on average (about threefold in a rate at 250 °C). They're less sure in the most crowded states, and at a top that is no saddle. On a conductor's layer the same fits are used, and are less sure, since they were made on insulators. They're corrected there by half of their mean miss on the clean face, for that precursor or else for others. Every site is taken to cover 0.2 nm², to match the calculated one, to ignore its neighbours and to trap each molecule that strikes it while it's empty. Desorption follows from that by detailed balance. “At once” marks a constant over kT/h, about 10¹³ s⁻¹, where this theory fails and no spread is given. A reaction's rate is how fast an unreacted site is converted for good, if that were its only reaction. A product can fall back until its by-product leaves, or until a further step uses it up, which is assumed to take a second. Only the time that a site spends unreacted is counted, so a rate can exceed that step's. A layer's group that leaves as a molecule counts as lost only once it's in the gas. An H atom that splits off an arriving molecule on a metal is assumed not to return. The rate includes the wait for a molecule, so it can't exceed the collisions, and methods that all reach that limit may still differ on the barrier. Tunnelling, other conformers and a weakly bound molecule's free gliding are left out, so the spread isn't the whole error. These are single steps on an ideal face, and not rates of growth.", "celsius": [150, 250, 350], "pressures_Pa": {"precursor": 10, "inhibitor": 100, "co-reactant": 100}}, "surfaces": {"W(110)": {"is": "bare W(110)", "work_function_eV": {"r²SCAN+rVV10": 4.99}}, "SiO₂": {"is": "amorphous SiO₂ with 4.1 OH per nm²", "note": "This is one patch of 1.5 nm² of one glass, whose sites differ from each other and from other patches'. It has strained small rings, and hollows about 5 Å deep.", "its_form_here": "These are the values of another form of the surface, 0.02 eV below the prepared one in r²SCAN+rVV10, to which it relaxed once a molecule was taken off.", "slab's_band_edges_from_the_vacuum_eV": {"r²SCAN+rVV10": {"highest_filled": -7.94, "lowest_empty": -1.73}, "HSE06-D3(BJ)": {"highest_filled": -8.88, "lowest_empty": -1.54}}}}, "precursor_on_the_clean_surfaces": {"W(110)": {"cell": "1.13 nm², 64 atoms before the gas, 3×3 k-points and 510 eV", "doubts": ["Some of these results are doubtful; see the notes after them."], "whole_molecule": {"held_by": "3 bonds between its Si and the face's W, 2 bonds between its H and the face's W and 1 bond between its N and the face's W", "shortest_distances_Å": {"its Si to the face's W": 2.54, "its H to the face's W": 1.81, "its N to the face's W": 2.34}, "its_most_stretched_bond": "Si–H, by 14%", "bader_charge_of_the_bound_molecule_e": -0.63, "binding_energy_eV": {"r²SCAN+rVV10": -4.07, "rev-vdW-DF2": -3.5, "optB88-vdW": -3.4, "spread": "0.67 eV (16%)"}, "vibrations": "calculated", "desorption": {"log10_prefactor_per_second_at_250_C": 20.8, "log10_rate_constant_per_second": {"r²SCAN+rVV10": [-27.4, -18.1, -11.9], "rev-vdW-DF2": [-20.7, -12.7, -7.4], "optB88-vdW": [-19.5, -11.8, -6.6], "spread": [7.9, 6.3, 5.3]}}}, "fastest_reaction_by_r²SCAN+rVV10_at_250_C": {"equation": "SiH₂(NEt₂)₂ → SiH(NEt₂)₂* + H*", "doubts": ["Some of these results are doubtful; see the notes after them."], "sort": "scission of its Si–H bond", "lengths_at_its_top_Å": {"Si–H, parting": 2.05}, "bader_charge_of_the_gas's_atoms_at_its_end_e": -0.93, "reaction_energy_eV": {"r²SCAN+rVV10": -4.32, "rev-vdW-DF2": -3.73, "optB88-vdW": -3.62, "spread": "0.70 eV (16%)"}, "vibrations": "calculated", "log10_prefactor_per_second_at_250_C": 13.4, "notes_on_the_results": {"doubts": ["By r²SCAN+rVV10 at 250 °C its H could return within a second, so its rate holds only if that H is carried off."]}}, "other_reactions": [{"equation": "SiH₂(NEt₂)₂ → SiH₂(NEt₂)* + NEt₂*", "doubts": ["Some of these results are doubtful; see the notes after them."], "r²SCAN+rVV10": {"reaction_energy_eV": -3.79}, "notes_on_the_results": {"doubts": ["At 250 °C its product mostly falls back.", "On its path the molecule comes near its periodic image, so the values include that contact."]}}], "notes_on_the_results": {"doubts": ["The bound molecule comes within 2.5 Å of its periodic image, so its energy includes that contact."]}}, "SiO₂": {"cell": "1.45 nm², 101 atoms before the gas, 1×1 k-points and 540 eV", "whole_molecule": {"held_by": "1 hydrogen bond between its N and the face's H", "shortest_distances_Å": {"its N to the face's H": 1.64}, "its_most_stretched_bond": "Si–N, by 3%", "bader_charge_of_the_bound_molecule_e": 0.12, "binding_energy_eV": {"r²SCAN+rVV10": -1.17, "rev-vdW-DF2": -1.11, "optB88-vdW": -1.46, "HSE06-D3(BJ)": -1.25, "ωB97M-V": -1.16, "spread": "0.35 eV (30%)"}, "vibrations": "calculated", "desorption": {"log10_prefactor_per_second_at_250_C": 19.6, "log10_rate_constant_per_second": {"r²SCAN+rVV10": [6.8, 9.2, 10.9], "rev-vdW-DF2": [7.4, 9.7, 11.3], "optB88-vdW": [3.2, 6.4, 8.5], "HSE06-D3(BJ)": [5.7, 8.4, 10.2], "ωB97M-V": [6.8, 9.3, 10.9], "spread": [4.2, 3.3, 2.8]}}}, "fastest_reaction_by_r²SCAN+rVV10_at_250_C": {"equation": "O–H* + SiH₂(NEt₂)₂ → O–SiH₂(NEt₂)* + HNEt₂", "doubts": ["Some of these results are doubtful; see the notes after them."], "sort": "exchange of its NEt₂ with the face's O–H", "lengths_at_its_top_Å": {"O–H, parting": 1.36, "H–N, forming": 1.03, "Si–O, forming": 2.29}, "reaction_energy_with_the_by_product_in_the_gas_eV": {"r²SCAN+rVV10": -0.92, "rev-vdW-DF2": -0.85, "optB88-vdW": -0.97, "HSE06-D3(BJ)": -0.94, "ωB97M-V": -0.92, "spread": "0.12 eV (13%)"}, "the_same_with_the_product_settled_to_a_lower_form_which_the_rates_do_not_use_eV": {"r²SCAN+rVV10": -1.19, "rev-vdW-DF2": -1.11, "optB88-vdW": -1.37, "HSE06-D3(BJ)": -1.25, "ωB97M-V": -1.25, "spread": "0.26 eV (22%)"}, "desorption_barrier_of_the_by_product_eV": {"r²SCAN+rVV10": 0.46, "rev-vdW-DF2": 0.42, "optB88-vdW": 0.7, "HSE06-D3(BJ)": 0.55, "ωB97M-V": 0.56, "spread": "0.28 eV (61%)"}, "vibrations": "calculated", "log10_prefactor_per_second_at_250_C": 11.1, "notes_on_the_results": {"doubts": ["An approximate top stands in for its transition state, so its rate is rough.", "Its top is a saddle that a separate search of ours found, and wasn't converged again here."]}}, "other_reactions": [{"equation": "O–H* + SiH₂(NEt₂)₂ → O–SiH(NEt₂)₂* + H₂", "r²SCAN+rVV10": {"reaction_energy_with_the_by_product_in_the_gas_eV": -1.98}}]}}, "inhibitor_on_the_clean_surfaces": {"W(110)": {"cell": "1.13 nm², 64 atoms before the gas, 3×3 k-points and 510 eV", "whole_molecule": {"held_by": "10 bonds between its C and the face's W and 1 bond between its N and the face's W", "shortest_distances_Å": {"its C to the face's W": 2.19, "its N to the face's W": 2.28}, "its_most_stretched_bond": "C–C, by 6%", "bader_charge_of_the_bound_molecule_e": -1.12, "binding_energy_eV": {"r²SCAN+rVV10": -3.68, "rev-vdW-DF2": -3.2, "optB88-vdW": -2.91, "spread": "0.77 eV (21%)"}, "vibrations": "calculated", "desorption": {"log10_prefactor_per_second_at_250_C": 19.5, "log10_rate_constant_per_second": {"r²SCAN+rVV10": [-24.6, -16.1, -10.4], "rev-vdW-DF2": [-18.8, -11.5, -6.5], "optB88-vdW": [-15.3, -8.7, -4.2], "spread": [9.3, 7.4, 6.2]}}}, "fastest_reaction_by_r²SCAN+rVV10_at_250_C": {"equation": "aniline → NHPh* + H*, by N–H scission", "doubts": ["Some of these results are doubtful; see the notes after them."], "sort": "scission of its N–H bond", "lengths_at_its_top_Å": {"N–H, parting": 1.38}, "bader_charge_of_the_gas's_atoms_at_its_end_e": -1.82, "reaction_energy_eV": {"r²SCAN+rVV10": -3.94, "rev-vdW-DF2": -3.4, "optB88-vdW": -3.14, "spread": "0.80 eV (20%)"}, "vibrations": "calculated", "log10_prefactor_per_second_at_250_C": 13.5, "notes_on_the_results": {"doubts": ["By r²SCAN+rVV10 at 250 °C its H could return within a second, so its rate holds only if that H is carried off.", "Its reaction energy is that of a lower form of the product, to which no way was calculated."]}}, "other_reactions": [{"equation": "aniline → C₆H₆N* + H*, by C–H scission", "r²SCAN+rVV10": {"reaction_energy_eV": -3.82}}]}, "SiO₂": {"cell": "1.45 nm², 101 atoms before the gas, 1×1 k-points and 540 eV", "whole_molecule": {"held_by": "1 hydrogen bond between its N and the face's H", "shortest_distances_Å": {"its N to the face's H": 1.73}, "bader_charge_of_the_bound_molecule_e": 0.11, "binding_energy_eV": {"r²SCAN+rVV10": -1.13, "rev-vdW-DF2": -1.03, "optB88-vdW": -1.3, "HSE06-D3(BJ)": -1.16, "ωB97M-V": -1.17, "spread": "0.27 eV (24%)"}, "vibrations": "calculated", "desorption": {"log10_prefactor_per_second_at_250_C": 17.4, "log10_rate_constant_per_second": {"r²SCAN+rVV10": [5.1, 7.5, 9.0], "rev-vdW-DF2": [6.3, 8.5, 9.9], "optB88-vdW": [3.1, 5.8, 7.7], "HSE06-D3(BJ)": [4.7, 7.2, 8.8], "ωB97M-V": [4.7, 7.1, 8.7], "spread": [3.2, 2.7, 2.2]}}}, "fastest_reaction_by_r²SCAN+rVV10_at_250_C": {"equation": "OH* + aniline → NHPh* + H₂O", "doubts": ["Some of these results are doubtful; see the notes after them."], "sort": "condensation of its N–H with the face's O–H group", "lengths_at_its_top_Å": {"N–H, parting": 1.34, "O–H, parting": 1.34, "Si–N, forming": 1.85, "H–O, forming": 1.18}, "desorption_barrier_of_the_by_product_eV": {"r²SCAN+rVV10": 0.5, "rev-vdW-DF2": 0.38, "optB88-vdW": 0.46, "HSE06-D3(BJ)": 0.39, "ωB97M-V": 0.47, "spread": "0.12 eV (24%)"}, "vibrations": "calculated", "log10_prefactor_per_second_at_250_C": 11.8, "notes_on_the_results": {"doubts": ["An approximate top stands in for its transition state, so its rate is rough.", "Its top is a saddle that a separate search of ours found, and wasn't converged again here."]}}, "other_reactions": [{"equation": "aniline → NHPh* + H*, by N–H scission, opening one of the face's Si–O bonds", "r²SCAN+rVV10": {"reaction_energy_eV": -0.46}, "notes_on_the_results": {"doubts": ["At 250 °C its product mostly falls back."]}}]}}, "inhibitor_layers": {"W(110)": {"form": "a layer of C₆H₆N from aniline, held by N–W and C–W bonds (aniline → C₆H₆N* + ½ H₂)", "molecules_in_the_cell": 4, "molecules_per_nm2": 2.7, "height_Å": 3.5, "bonds_to_the_face": {"N–W": {"for_each_molecule": 2.0, "mean_Å": 2.21}, "C–W": {"for_each_molecule": 6.0, "mean_Å": 2.4}}, "share_of_the_face_hidden_from_above": 0.9, "widest_opening_from_above_Å": 1.9, "widest_opening_with_one_missing_Å": 4.2, "energy_of_adding_the_first_eV": {"r²SCAN+rVV10": -3.16, "rev-vdW-DF2": -2.84, "optB88-vdW": -2.62, "spread": "0.54 eV (17%)"}, "loss_by_H₂O": {"equation": "C₆H₆N* + H₂O → aniline + OH*", "doubts": ["Some of these results are doubtful; see the notes after them."], "note": "In r²SCAN+rVV10 its top is crossed far faster than this, and the rate is set by the escape of what leaves.", "vibrations": "calculated", "notes_on_the_results": {"doubts": ["The layer is crowded, in that its weakest molecule gains 1.6 eV less than a lone one in r²SCAN+rVV10. Any one molecule's loss can relieve that, so a fast loss may only thin the layer."]}}}, "SiO₂": {"form": "a layer of C₆H₆N from aniline, held by N–Si bonds, in place of some of the face's OH (aniline + OH* → C₆H₆N* + H₂O)", "molecules_in_the_cell": 5, "molecules_per_nm2": 3.4, "height_Å": 3.9, "bonds_to_the_face": {"N–Si": {"mean_Å": 1.7}}, "hydrogen_bonds": {"the face's O–H to its N": {"for_each_molecule": 0.2, "mean_Å": 1.78}, "its N–H to the face's O": {"for_each_molecule": 0.2, "mean_Å": 2.17}}, "share_of_the_face_hidden_from_above": 0.81, "widest_opening_from_above_Å": 3.2, "widest_opening_with_one_missing_Å": 4.3, "energy_of_adding_the_first_eV": {"r²SCAN+rVV10": 0.11, "rev-vdW-DF2": 0.12, "optB88-vdW": -0.07, "HSE06-D3(BJ)": -0.05, "ωB97M-V": 0.0, "spread": "0.19 eV (173%)"}, "notes_on_the_results": {"doubts": ["By r²SCAN+rVV10 this form wouldn't be taken up in 100 s at 100 Pa and then stay for a second, between 100 and 300 °C, so the layer may not form.", "At 200 °C, with the inhibitor at 100 Pa and what it gives off at 0.1 Pa, this layer's free energy is about 0.4 eV a cell above that of a layer of 1 molecule, by r²SCAN+rVV10 and a lone molecule's thermal terms. So it would fill only with more of the inhibitor, or less of that gas."]}}}, "precursor_on_a_full_layer": {"W(110)": {"cell": "1.48 nm², with 136 atoms in the slab and its layer, 2×2 k-points and a cutoff of 510 eV", "whole_molecule": {"held_by": "no bond or hydrogen bond, going by distances", "shortest_distances_Å": {"its Si to an inhibitor's H": 2.86}, "height_of_its_Si_above_the_undisturbed_layer's_highest_heavy_atom_Å": 0.3, "bader_charge_of_the_bound_molecule_e": 0.0, "binding_energy_eV": {"r²SCAN+rVV10": -0.87, "rev-vdW-DF2": -0.76, "optB88-vdW": -1.03, "spread": "0.27 eV (31%)"}, "vibrations": "estimated", "desorption": {"log10_prefactor_per_second_at_250_C": 18.9, "log10_rate_constant_per_second": {"r²SCAN+rVV10": [9.8, 11.6, 12.7], "rev-vdW-DF2": [11.1, 12.6, "at once"], "optB88-vdW": [8.0, 10.1, 11.5], "spread": [3.1, 2.5, null]}}}, "other_reactions": [{"equation": "SiH₂(NEt₂)₂ → SiH₂(NEt₂)* + NEt₂*", "doubts": ["Some of these results are doubtful; see the notes after them."], "r²SCAN+rVV10": {"reaction_energy_eV": 0.86}, "notes_on_the_results": {"doubts": ["At 250 °C its product mostly falls back.", "The search moved inhibitors by up to 2.2 Å across the face, and the energies include that. No barrier to those moves was calculated, so the layer may block more than this shows."]}}, {"equation": "[C₆H₅N]H* + SiH₂(NEt₂)₂ → [C₆H₅N]SiH₂(NEt₂)* + HNEt₂, where the inhibitor's group is in square brackets", "doubts": ["Some of these results are doubtful; see the notes after them."], "r²SCAN+rVV10": {"reaction_energy_with_the_by_product_in_the_gas_eV": 0.53}, "notes_on_the_results": {"doubts": ["Its saddle wasn't followed down to the reactants and the products."]}}]}, "SiO₂": "It wasn't calculated, since this layer isn't shown to stay at any of these temperatures, by any of the methods."}, "precursor_on_a_layer_with_one_molecule_missing": {"W(110)": {"cell": "1.48 nm², with 123 atoms in the slab and its layer, 2×2 k-points and a cutoff of 510 eV", "not_searched": ["No further reaction was searched, since in the learned potential the precursor reacts freely with the face itself."], "whole_molecule": {"held_by": "bonding of its Si to the face's W, bonding of its H to the face's W and bonding of its N to the face's W", "shortest_distances_Å": {"its H to the face's W": 1.82, "its Si to the face's W": 2.55}, "height_of_its_Si_above_the_undisturbed_layer's_highest_heavy_atom_Å": -0.4, "bader_charge_of_the_bound_molecule_e": -0.71, "binding_energy_eV": {"r²SCAN+rVV10": -2.65, "rev-vdW-DF2": -2.07, "optB88-vdW": -2.01, "spread": "0.64 eV (24%)"}, "vibrations": "estimated", "desorption": {"log10_prefactor_per_second_at_250_C": 22.0, "log10_rate_constant_per_second": {"r²SCAN+rVV10": [-8.5, -2.7, 1.3], "rev-vdW-DF2": [-1.6, 2.9, 6.0], "optB88-vdW": [-0.9, 3.5, 6.4], "spread": [7.6, 6.2, 5.1]}}}, "fastest_reaction_by_r²SCAN+rVV10_at_250_C": {"equation": "SiH₂(NEt₂)₂ → SiH(NEt₂)₂* + H*", "doubts": ["Some of these results are doubtful; see the notes after them."], "sort": "scission of its Si–H bond", "lengths_at_its_top_Å": {"Si–H, parting": 2.1}, "reaction_energy_eV": {"r²SCAN+rVV10": -2.73, "rev-vdW-DF2": -2.17, "optB88-vdW": -2.12, "spread": "0.61 eV (22%)"}, "vibrations": "estimated", "notes_on_the_results": {"doubts": ["By r²SCAN+rVV10 at 250 °C its H could return within a second, so its rate holds only if that H is carried off.", "Its saddle wasn't followed down to the reactants and the products."]}}, "other_reactions": [{"equation": "SiH₂(NEt₂)₂ → its products* (Si–H parted)", "doubts": ["Some of these results are doubtful; see the notes after them."], "r²SCAN+rVV10": {"reaction_energy_eV": -2.27}, "notes_on_the_results": {"doubts": ["No barrier was found.", "At 250 °C its product mostly falls back.", "That nothing hinders its way from the gas is the learned potential's finding alone."]}}]}, "SiO₂": "It wasn't calculated, since this layer isn't shown to stay at any of these temperatures, by any of the methods."}, "comparison": {"about": "These are calculated steps on ideal slabs, and no forecast of whether or where a film grows, even where the methods agree. A rule that we built on such steps called 22 of 50 published cases of selective deposition rightly (44%), where always saying “no selectivity” gets 25. What follows comes from the same states as the rates above. The precursor's uptake is how often an empty site gains it for at least a second. Where the bound molecule stays that long, every collision is assumed to count, less any that a calculated saddle before that state turns back. Otherwise it's the collisions times the chance of its likeliest reaction that leaves its central atom there. It has a range where a product can fall back or carry that atom off, or where the whole molecule, if it ignored its neighbours, would fill most sites but leaves within a second, as the further step that uses that state up takes a second or no time. Where r²SCAN+rVV10 has a by-product leave within that second, its calculated exit is the further step, and gives no range. By our own criterion the inhibitor stays where a lone molecule takes the layer's form within 100 s at 100 Pa, and then can't return to the gas within a second. A form that loses an H to a metal, or an acidic one to a bare metallic nitride's N or a metal's adsorbed O (whose hop to the metal is assumed), stays instead unless it's over 0.2 eV uphill in free energy, with that H adsorbed or gone as H₂ at 0.1 Pa, and always where we lack the H's energy. The layer is then taken to be complete, unless heat removes one of its molecules, or takes one over the top of a scission on a metal (other than a β hydrogen's), within a second, which may only thin it, and the precursor then has no rate. Nor has it where a form that wouldn't last crosses such a top, or loses one of two fragments other than H, sooner than it returns to the gas. Otherwise, where no form stays the surface is taken to be clean, though a few molecules may still break there, and where only another form does, whose layer wasn't calculated, the precursor has no rate. A layer is full by our own cut-off on what a further molecule gains, and a missing molecule's site is as it was before the inhibitor came. Further bonds, cross-links and reactions of a molecule's leftover ligands are left out, and only a few sorts of loss were searched. A form that has given off a by-product is assumed not to return, though on a hydroxylated oxide it might, by taking a neighbouring OH's proton.", "the_inhibitor's_fate": {"W(110)": {"note": "These leave out its decomposition, which has no calculated rate.", "r²SCAN+rVV10": ["stays unless it decomposes", "stays unless it decomposes", "stays unless it decomposes"], "rev-vdW-DF2": ["stays unless it decomposes", "stays unless it decomposes", "stays unless it decomposes"], "optB88-vdW": ["stays unless it decomposes", "stays unless it decomposes", "stays unless it decomposes"]}, "SiO₂": {"r²SCAN+rVV10": ["reacts too slowly to stay", "reacts too slowly to stay", "reacts too slowly to stay"], "rev-vdW-DF2": ["reacts too slowly to stay", "reacts too slowly to stay", "reacts too slowly to stay"], "optB88-vdW": ["reacts too slowly to stay", "reacts too slowly to stay", "reacts too slowly to stay"], "HSE06-D3(BJ)": ["reacts too slowly to stay", "reacts too slowly to stay", "reacts too slowly to stay"], "ωB97M-V": ["reacts too slowly to stay", "reacts too slowly to stay", "reacts too slowly to stay"]}}, "log10_of_the_precursor's_uptake_on_W(110)_over_that_on_SiO₂": {"without the inhibitor": {"r²SCAN+rVV10": [0.0, 0.3, 1.4], "rev-vdW-DF2": [0.0, 0.7, 1.9], "optB88-vdW": [0.0, 0.0, 0.2], "spread": [0.0, 0.7, 1.7]}}, "at_250_C": {"the inhibitor": "By r²SCAN+rVV10, on W(110) the inhibitor stays unless it decomposes, and on SiO₂ it reacts too slowly to stay. On W(110) no rate is given for the layer's loss by heat. On SiO₂ the inhibitor would react in about 10^4.9 s, so a longer dose or a slightly lower barrier would leave some of it. On SiO₂ the inhibitor's own barrier is rough, as its top is no saddle.", "without the inhibitor": "By r²SCAN+rVV10, on W(110) the precursor binds by 4.1 eV and stays, and is assumed to be taken up at every collision, which is an upper limit, as any barrier on its way in is left out. On SiO₂ the precursor is taken up by reacting (O–H* + SiH₂(NEt₂)₂ → O–SiH₂(NEt₂)* + HNEt₂), at very roughly 10^4 s⁻¹. On SiO₂ the top is approximate, so the rate is rough. On SiO₂ part of that reaction's way has no calculated top, so the rate may be too high. Its calculated uptake is within tenfold on the two by all 3 methods. It's over 1 s⁻¹ on both by all 3 methods."}}, "run_times": {"about": "Measured hours of all the calculations that this pair draws on, most of which other records share. A card is a GPU.", "programs": ["dft", "dft", "PET-MAD-S 1.6.0", "simple-dftd3 1.7"], "r²SCAN+rVV10": {"core_hours": 1355.29}, "rev-vdW-DF2": {"core_hours": 170.07}, "optB88-vdW": {"core_hours": 217.06}, "HSE06-D3(BJ)": {"core_hours": 5.04, "card_hours": 0.15}, "ωB97M-V": {"core_hours": 11.81, "card_hours": 0.28}, "searches, and other runs": {"core_hours": 492.11, "card_hours": 0.26}}}